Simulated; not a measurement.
{"formula": "TaIrGa", "space_group": "P-62m", "property": "Bader charges", "method": {"name": "r²SCAN, with Bader's analysis of the density", "program": "our DFT code", "known_error": "In our tests on over 100 crystals, our DFT code's and VASP's mean charges of an element differed by 0.01 e in the median, and by about 0.3 e at most, in perchlorates, where our DFT code's match a calculation with all the electrons."}, "notes": ["Sites are numbered by element in the order of the structure's list, and are given only where an element's atoms differ by 0.05 e or more.", "A Bader charge is not an oxidation state: in a salt it's usually smaller, and in an alloy it also counts how the atoms share the space.", "Our own script averages the atoms' charges, and gives any maximum of the density on a bond between two like atoms of a non-metal or metalloid to those atoms.", "Electrons between the atoms, as in an electride, count as an atom's unless the density has a maximum there.", "The values leave out spin–orbit coupling."], "values": {"mean_charges_e": {"Ta": 1.3, "Ir": -1.48, "Ga": 0.18}, "charges_of_unlike_sites_e": {"Ir1": -1.38, "Ir2": -1.52}, "mean_basin_volumes_Å3": {"Ta": 13.5, "Ir": 19.8, "Ga": 12.9}}, "structure": {"cell": {"a": 7.414, "c": 2.913}, "sites": [["Ta", "3f", 0.3671, 0, 0], ["Ir", "1a", 0, 0, 0], ["Ir", "2d", "1/3", "2/3", 0.5], ["Ga", "3g", 0.7062, 0, 0.5]], "relaxed_in": "r²SCAN", "starting_structure": "a calculated one from the Open Quantum Materials Database"}, "ground_state": {"method": "r²SCAN", "program": "our DFT code", "energy_above_hull_meV_per_atom": 0, "magnetic_order": "none"}, "run_times": {"this_property": ["Our DFT code, r²SCAN single point with Bader charges (9 atoms, 833 k-points): 51 s on 4 vCPUs (AMD EPYC)."]}}